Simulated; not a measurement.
{"formula": "C14H14Cl2CuN2O2", "space_group": "P-1", "property": "refractive index and optical absorption", "method": {"name": "r²SCAN+rVV10 by independent particles, moved to HSE06's gap, without excitons, local fields, phonons or spin–orbit coupling", "program": "dft", "known_error": "We have no test on magnets, and in our tests on 54 other crystals with direct gaps over 1.2 eV, it missed the refractive index measured below the gap by 3% on average."}, "notes": ["The onsets share the error of HSE06's gap. In our tests on nine magnetic oxides of copper, HSE06's gap was always wider than the measured one, by 1.4 eV on average.", "Coordinates of k are in the reciprocal axes of the conventional cell.", "The remaining notes are on the crystal's structure and ground state.", "r²SCAN binds monovalent Cu in oxides too weakly against divalent Cu and the metal, by about 0.1 eV for each Cu atom in our test against measurement. So it makes Cu₂O unstable against CuO and Cu, though the real one is stable. r²SCAN binds monovalent Cu in halides too weakly against divalent Cu and the metal, by 0.3 to 0.5 eV for each Cu atom in our tests against measurement. So it makes the real CuCl, CuBr and CuI unstable, and halides with less Cu too stable.", "Without a U, the gap in r²SCAN+rVV10 of a compound with moments on an open d shell can be several times too narrow.", "r²SCAN+rVV10 can choose the wrong magnetic order, or give one to a crystal that really has none."], "caution": "Some of these results are doubtful; see the notes after them.", "values": {"refractive_index_at_long_wavelengths": 1.75, "electronic_permittivity": 3.05, "refractive_index_at_589_nm": 1.78, "refractive_index_at_589_nm_by_polarisation": {"at 37° from b": 1.62, "at 44° from c": 1.82, "at 33° from a": 1.9}, "birefringence_at_long_wavelengths": 0.26, "birefringence_at_589_nm": 0.277, "abbe_number": 28, "onset_of_direct_absorption_at_1_per_μm_eV": 3.75, "onset_above_band_gap_eV": 0.49, "onset_of_direct_absorption_at_10_per_μm_eV": 5.11, "direct_absorption_at_589_nm_per_μm": 0, "efficiency_of_an_ideal_solar_cell_0.5_μm_thick_by_direct_absorption_percent": 0.5}, "structure": {"cell": {"a": 7.315, "b": 7.236, "c": 7.883, "alpha": 99.33, "beta": 108.28, "gamma": 109.48}, "sites": [["N", "2i", 0.1875, 0.1472, 0.8888], ["H", "2i", 0.1746, 0.6344, 0.4545], ["H", "2i", 0.1601, 0.3322, 0.5213], ["H", "2i", 0.1761, 0.8319, 0.6166], ["H", "2i", 0.3033, 0.6687, 0.0512], ["H", "2i", 0.3993, 0.8754, 0.5544], ["H", "2i", 0.4512, 0.1507, 0.0869], ["H", "2i", 0.4514, 0.5719, 0.337], ["Cu", "1a", 0, 0, 0], ["C", "2i", 0.1045, 0.1973, 0.7341], ["C", "2i", 0.1293, 0.8666, 0.3414], ["C", "2i", 0.228, 0.8014, 0.5033], ["C", "2i", 0.2302, 0.2979, 0.6486], ["C", "2i", 0.394, 0.1946, 0.9619], ["C", "2i", 0.4455, 0.3474, 0.7248], ["C", "2i", 0.4706, 0.7049, 0.1161], ["O", "2i", 0.2328, 0.9687, 0.2677], ["Cl", "2i", 0.0299, 0.3122, 0.1711]], "relaxed_in": "r²SCAN+rVV10", "starting_structure": "a measured one from the Crystallography Open Database"}, "ground_state": {"method": "r²SCAN+rVV10", "program": "dft", "energy_above_hull_meV_per_atom": 233, "magnetic_order": "ferromagnetic", "kind_of_order_is_decided_in_this_method": false}, "notes_on_the_results": {"notes": ["Every transition is moved up by 1.79 eV, which makes the least direct gap 3.32 eV, as in HSE06. The band gap in HSE06 is 3.26 eV, and without phonons nothing is absorbed between the two.", "The transition across r²SCAN+rVV10's least direct gap, at the zone-boundary point k = (0.5, 0, −0.5), is forbidden or nearly so: its Kane energy 2|p|²/m is under 0.01 eV. The first transition at that point whose mean Kane energy is 1 eV or more lies 2.52 eV higher.", "Direct absorption that is under 1 per μm, but can still matter in a thick piece, begins at the least direct gap of 3.32 eV.", "Some polarisation reaches 1 per μm at 3.36 eV, and each has done so by 4.04 eV. But they don't all reach it at once until 4.74 eV.", "Up to 10 eV, the mean ε₂, smoothed by 0.1 eV, has 6 peaks, of which the lowest in energy and the most prominent are 0.17 at 3.9 eV, 5.0 at 5.9 eV, 3.4 at 7.0 eV and 2.1 at 8.1 eV.", "The shift exceeds the gap that it corrects, so the strength of the absorption near the edge is uncertain. Where that absorption is strong, the index is uncertain too, even at long wavelengths. In a magnet one shift for all transitions is crude, and those within an ion's own shell, which colour many such crystals, are missing. Local fields, which are strong in a molecule or a molecular ion, would lower the index most along its bonds, and can halve the birefringence, though they hardly changed a carbonate's.", "The remaining notes are on the crystal's structure and ground state.", "Its volume ends 6% smaller than in the measured structure from which it began. The calculation leaves out thermal and zero-point expansion.", "The magnetic order is undecided, since the lowest states are too close to rank with confidence. The spins lie 7.2 Å or more apart and hardly couple, so they would be paramagnetic at all but the lowest temperatures."]}, "run_times": {"this_property": ["HSE06 single point with band energies (35 atoms, 3×3×3 k-mesh, bands at 7 k-points, spin-polarised): 33 s on 16 vCPUs (AMD EPYC).", "r²SCAN+rVV10 single point with independent-particle optics (35 atoms, 150 k-points, 149 bands, k·p interpolation between the k-points, spin-polarised): 63 s on 16 vCPUs (AMD EPYC).", "r²SCAN+rVV10 single point with independent-particle optics (35 atoms, 150 k-points, 1 k-point for the optics, 46 empty bands, spin-polarised): 61 s on 16 vCPUs (AMD EPYC).", "Together these used 42 vCPU-minutes."]}}